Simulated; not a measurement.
{"formula": "BiSbF8", "space_group": "P2_1/m", "property": "Seebeck coefficient against doping and temperature", "of": {"carriers": "holes"}, "method": {"name": "Boltzmann equation at a constant relaxation time, on r²SCAN's bands with spin–orbit coupling and without rVV10", "program": "The DFT code and BoltzTraP2 26.3.1", "known_error": "In our only tests with gaps over 1 eV in r²SCAN, on three oxides and TiCoSb, whose gaps reach 2.2 eV, it fell short of all 14 measured coefficients, typically by a third."}, "notes": ["BoltzTraP2 interpolated the bands from 343 k-points that symmetry leaves distinct, and misses further points near the edges by about 1 meV.", "Each mass is that of one parabolic band with as many holes and the same conductivity or Seebeck coefficient.", "While one sign of carrier conducts, the coefficient depends on how the relaxation time changes with energy, and not on its length. The second set of values has scattering in proportion to the density of states, which in doped crystals missed measurements by more, nearly always falling short, and sometimes had the wrong sign.", "Doping only moves the Fermi level in the static crystal's bands, which is crude at 10²¹ per cm³. Phonon drag and polarons are left out, and whether the crystal can be so doped or so heated isn't calculated.", "The remaining notes are on the crystal's structure and ground state.", "Without spin–orbit coupling, the gap in r²SCAN+rVV10 of a compound of Pb, Bi or Po can be far wider than the real one, as it is in PbTe and Bi₂Te₃.", "With spin–orbit coupling a gap in r²SCAN+rVV10 is usually too narrow, so it needn't be nearer the real one than the gap without."], "caution": "Some of these results are doubtful; see the notes after them.", "values": {"net_doping_per_cm3": [1e+18, 1e+19, 1e+20, 1e+21], "seebeck_coefficient_microvolt_per_K": {"300 K": [720, 521, 324, 137], "600 K": [781, 583, 384, 186], "900 K": [805, 606, 408, 206]}, "seebeck_coefficient_with_scattering_by_density_of_states_microvolt_per_K": {"300 K": [688, 491, 299, 151], "600 K": [811, 613, 416, 229], "900 K": [843, 645, 447, 246]}, "seebeck_coefficient_by_axis_microvolt_per_K": {"best conducting": {"300 K": [738, 540, 343, 153], "600 K": [795, 596, 398, 197], "900 K": [813, 615, 416, 213]}, "second": {"300 K": [672, 474, 275, 68], "600 K": [707, 508, 309, 100], "900 K": [729, 530, 331, 126]}, "third": {"300 K": [628, 430, 232, 44], "600 K": [718, 519, 323, 148], "900 K": [797, 599, 403, 226]}}, "conductivity_over_relaxation_time_1e18_per_ohm_m_s": {"300 K": [0.0052, 0.052, 0.52, 4.7], "600 K": [0.0047, 0.047, 0.47, 4.6], "900 K": [0.0046, 0.046, 0.46, 4.5]}, "conductivity_over_relaxation_time_by_axis_1e18_per_ohm_m_s": {"best conducting": {"300 K": [0.012, 0.12, 1.2, 12], "600 K": [0.012, 0.12, 1.2, 12], "900 K": [0.012, 0.12, 1.2, 12]}, "second": {"300 K": [0.0036, 0.036, 0.35, 2.4], "600 K": [0.002, 0.02, 0.19, 1.4], "900 K": [0.0013, 0.013, 0.13, 1.0]}, "third": {"300 K": [0.00046, 0.0046, 0.042, 0.19], "600 K": [0.00021, 0.0021, 0.02, 0.15], "900 K": [0.00017, 0.0017, 0.017, 0.15]}}, "fermi_level_below_the_valence_band_top_eV": {"300 K": [-0.15, -0.09, -0.03, 0.04], "600 K": [-0.36, -0.24, -0.12, 0.02], "900 K": [-0.57, -0.39, -0.21, -0.02]}, "conductivity_mass_in_electron_masses": {"300 K": [5.4, 5.4, 5.5, 5.9], "600 K": [6.0, 6.0, 6.0, 6.2], "900 K": [6.2, 6.2, 6.2, 6.3]}, "seebeck_mass_in_electron_masses": {"300 K": [5.8, 5.8, 5.7, 5.4], "600 K": [4.6, 4.6, 4.6, 4.3], "900 K": [3.7, 3.7, 3.7, 3.4]}, "highest_power_factor_over_relaxation_time_1e10_W_per_m_K2_s": {"300 K": 9.2, "600 K": 16, "900 K": 19}, "doping_at_that_power_factor_per_cm3": {"300 K": 7e+20, "600 K": 1e+21, "900 K": 1e+21}, "seebeck_coefficient_at_that_power_factor_microvolt_per_K": {"300 K": 167, "600 K": 186, "900 K": 206}, "gap_of_these_bands_eV": 4.07}, "structure": {"cell": {"a": 6.265, "b": 6.631, "c": 7.128, "beta": 105.08}, "sites": [["Bi", "2e", 0.0764, 0.25, 0.4198], ["Sb", "2e", 0.6901, 0.25, 0.8118], ["F", "2e", 0.446, 0.25, 0.9137], ["F", "2e", 0.506, 0.25, 0.5545], ["F", "2e", 0.8831, 0.25, 0.068], ["F", "2e", 0.9546, 0.25, 0.7208], ["F", "4f", 0.1954, 0.5309, 0.6088], ["F", "4f", 0.2868, 0.0341, 0.1986]], "relaxed_in": "r²SCAN+rVV10", "starting_structure": "a guess, made by putting other elements into another crystal's structure, and relaxing or resizing it with learned potentials"}, "ground_state": {"method": "r²SCAN+rVV10", "program": "dft", "energy_above_hull_meV_per_atom": 0, "magnetic_order": "none"}, "notes_on_the_results": {"notes": ["The holes are so heavy that they may hop rather than move in bands, which the calculation assumes.", "The bands have a gap of 4.07 eV, against a gap of 4.29 eV without spin–orbit coupling.", "Within 0.3 eV of their top, the valence bands have maxima at Γ (one valley).", "The values without an axis are for grains of all orientations side by side. In so low a symmetry the axes are the conductivity's principal ones, which are found anew at each doping and temperature. It can conduct under 5% as well along the third as it does at best, so the coefficient there is of little use.", "The highest power factor is sought among the dopings of 10¹⁷ to 10²¹ per cm³ that give the coefficient the carriers' own sign, and leave the Fermi level within 0.5 eV of the gap. At 600 and 900 K it is still rising at one of those limits.", "The remaining notes are on the crystal's structure and ground state.", "The crystal's relaxation began in space group P-1 with 20 atoms in the primitive cell, and ended within 0.03 Å of the higher symmetry of space group P2_1/m.", "An estimate puts this formula's other structure higher. It rests on a stored DFT result in the DFT code's r²SCAN+D4, shifted by a fit to the scale of the DFT code's r²SCAN+rVV10. Only the shift depends on a structure that a learned potential relaxed."]}, "run_times": {"this_property": ["r²SCAN single point (20 atoms, 36 k-points): 15 s on 4 vCPUs (AMD EPYC).", "r²SCAN single point (20 atoms, 144 k-points): 10 s on 16 vCPUs (AMD EPYC).", "r²SCAN single point with band energies, 2 runs (20 atoms, 36 k-points): 9 s (bands at 37 k-points) and 14 s (bands at 101 k-points) on 16 vCPUs (AMD EPYC).", "r²SCAN+SOC single point with band energies, 3 runs (20 atoms, 36 k-points): from 44 s (bands at 74 k-points) to 73 s (bands at 155 k-points) on 16 vCPUs (AMD EPYC), summing to 3.1 min.", "BoltzTraP2, band interpolation and Boltzmann transport (20 atoms, 5 bands, 343 irreducible k-points): 4 s on 4 vCPUs (AMD EPYC).", "BoltzTraP2, band interpolation and search for valleys (20 atoms, 5 bands, 343 irreducible k-points): 2 s on 4 vCPUs (AMD EPYC).", "Together these used 60 vCPU-minutes."]}}